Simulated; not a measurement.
{"formula": "AlSb", "space_group": "F-43m", "property": "the elastic constants, and the bulk, shear and Young's moduli", "method": {"name": "small strains, starting from the crystal as relaxed in revPBE", "program": "our DFT code", "run_in": "revPBE", "as_run": ["Our DFT code strained the relaxed crystal, in revPBE."], "in_general": "The cell is strained slightly along each independent direction, its atoms are relaxed, and the elastic constants are read from the stresses, in the ground state's own method and magnetic order. The moduli are Hill's means for a dense polycrystal at 0 K. They say how a perfect crystal gives at first, and nothing of when it yields or breaks. Our DFT code, VASP or ABINIT gives the forces and stresses, and our own scripts fit the constants to them. Outside our DFT code they also relax the atoms, and they correct VASP's stress for its cutoff."}, "notes": ["Our DFT code strained the relaxed crystal, in revPBE."], "values": {"bulk_modulus_in_GPa": 47, "shear_modulus_in_GPa": 29, "Young's_modulus_in_GPa": 72}, "structure": {"cell": {"a": 6.263}, "sites": [["Al", "4a", 0, 0, 0], ["Sb", "4c", 0.25, 0.25, 0.25]], "relaxed_in": "revPBE", "starting_structure": "a measured one from the Crystallography Open Database"}, "notes_on_the_results": {"notes": ["Elastic constants in GPa (atoms relaxed under strains of about 1%): C₁₁ = 74.5, C₁₂ = 33.2, C₄₄ = 36.3.", "A polycrystal, by Hill's mean: bulk modulus 47.0 GPa, shear modulus 28.9 GPa, Young's modulus 72.0 GPa, Poisson's ratio 0.24."]}, "run_times": {"this_calculation": ["Our DFT code, revPBE relaxation in a fixed cell for the elastic constants, 2 runs (2 atoms, 7×7×7 k-mesh, 3 steps): 4 s each on 4 vCPUs (Intel Xeon)."]}}